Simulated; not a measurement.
{"formula": "Co3ZnGa2", "space_group": "P4/mmm", "property": "magnetic moments under pressure", "method": {"name": "r²SCAN, from cells of slightly less and more volume with the shape and atoms relaxed, at 0 K", "program": "dft", "known_error": "In our tests of r²SCAN on three strongly magnetic metals, the net moment's fall with pressure was within 12% of the measured one in two of them, but three times too small in YFe₂, and in 29 crystals whose d ln m/d ln V was 1 or more, another meta-GGA found no magnetic order in half, and typically differed by a factor of two in the rest."}, "notes": ["The remaining notes are on the crystal's structure and ground state.", "r²SCAN puts the magnetic metals Cr, Fe and Co too low in energy beside many of their compounds, so one that has been made can seem unstable, most of all where that element is among its competing phases.", "r²SCAN can give a metal moments that are too large, or that the real one lacks, and can choose the wrong order."], "caution": "The crystal's structure or ground state is in some doubt; see the notes after the results.", "structure": {"cell": {"a": 2.885, "c": 8.445}, "sites": [["Co", "1a", 0, 0, 0], ["Co", "2g", 0, 0, 0.3293], ["Zn", "1d", 0.5, 0.5, 0.5], ["Ga", "2h", 0.5, 0.5, 0.1691]], "relaxed_in": "r²SCAN", "starting_structure": "a calculated one from the Alexandria database"}, "values": {"log_moment_slope_with_log_volume": 3.82, "hydrostatic_bulk_modulus_GPa": 152}, "ground_state": {"method": "r²SCAN", "program": "dft", "energy_above_hull_meV_per_atom": 33, "magnetic_order": "antiferromagnetic"}, "notes_on_the_results": {"notes": ["With 2% less and more volume (steps of 0.02 in ln V), and the shape and atoms relaxed, in the same magnetic order, the pressure changes by +3.22 and −2.86 GPa, which is a bulk modulus of 152 GPa. Each 1% of volume changes a by 0.34% and c by 0.31%.", "The integral of the spin density's size, which is 0.54 μB per atom, changes by −7.68% when squeezed and by +7.61% when stretched, so d ln m/d ln V is 3.82.", "The remaining notes are on the crystal's structure and ground state.", "In its magnetic order, a distortion strains the crystal by up to 2.4%, which is averaged out in the structure that is given."]}, "run_times": {"this_property": ["r²SCAN relaxation in a fixed cell, 6 runs (12 atoms, 594 k-points, spin-polarised): from 19 s (3 steps) to 36 s (4 steps) on 16 vCPUs, summing to 2.8 min."]}}